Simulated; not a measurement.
{"formula": "AgScTe2", "space_group": "P-3m1", "property": "shifts of the vibrations at Γ with pressure", "method": {"name": "harmonic modes at Γ, from force constants by displacements in r²SCAN+rVV10, in cells with 1% less and more volume, with the shape and atoms relaxed", "program": "The DFT code, with our own scripts for the modes and their slopes", "known_error": "In our tests on 14 insulators without moments, half of 62 measured slopes, all under 10 cm⁻¹ per GPa, were met within 0.4, and nine in ten within 1.1."}, "notes": ["A Grüneisen parameter is −d ln ν/d ln V, and a slope is that times the frequency over the bulk modulus, both at zero pressure and 0 K.", "In our tests, two codes' Grüneisen parameters differed by up to 0.15 for lines above 170 cm⁻¹, and mostly by up to 0.4 for those from 90 to 150, and none under 90 was compared. For a line near 90 cm⁻¹ that pressure softens fast, they were −5.9 and −4.4.", "Polar modes are taken at their transverse frequencies.", "The values leave out spin–orbit coupling.", "The remaining notes are on the crystal's structure and ground state.", "r²SCAN+rVV10 puts Cu's and Ag's filled d levels too high, so such a compound's gap is typically 0.6 to 1.1 eV too narrow, and can close.", "With spin–orbit coupling a gap in r²SCAN+rVV10 is usually too narrow, so it needn't be nearer the real one than the gap without."], "values": {"highest_mode_slope_cm-1_per_GPa": 4.3, "highest_mode_gruneisen_parameter": 1.11, "least_gruneisen_parameter_of_modes_from_50_cm-1": 1.11, "modes": [{"frequency_cm-1": 60, "symmetry": "Eu", "allowed_in": "infrared", "gruneisen_parameter": 5.2, "slope_cm-1_per_GPa": 5.2, "kinetic_energy_and_motion": "Ag 73%, Te 20%; stretches Ag–Te"}, {"frequency_cm-1": 81, "symmetry": "A2u", "allowed_in": "infrared", "gruneisen_parameter": 4.0, "slope_cm-1_per_GPa": 5.3, "kinetic_energy_and_motion": "Ag 73%, Te 26%; stretches Ag–Te"}, {"frequency_cm-1": 101, "symmetry": "Eg", "allowed_in": "Raman", "gruneisen_parameter": 1.7, "slope_cm-1_per_GPa": 2.8, "kinetic_energy_and_motion": "Te 100%"}, {"frequency_cm-1": 133, "symmetry": "A1g", "allowed_in": "Raman", "gruneisen_parameter": 1.4, "slope_cm-1_per_GPa": 3.2, "kinetic_energy_and_motion": "Te 100%"}, {"frequency_cm-1": 165, "symmetry": "Eu", "allowed_in": "infrared", "gruneisen_parameter": 1.9, "slope_cm-1_per_GPa": 5.3, "kinetic_energy_and_motion": "Sc 82%, Te 18%; stretches Sc–Te"}, {"frequency_cm-1": 233, "symmetry": "A2u", "allowed_in": "infrared", "gruneisen_parameter": 1.11, "slope_cm-1_per_GPa": 4.3, "kinetic_energy_and_motion": "Sc 88%; stretches Sc–Te"}], "bulk_modulus_GPa": 60, "percent_change_of_axes_for_1_percent_of_volume": {"a": 0.33, "c": 0.34}}, "structure": {"cell": {"a": 4.185, "c": 6.857}, "sites": [["Ag", "1a", 0, 0, 0], ["Sc", "1b", 0, 0, 0.5], ["Te", "2d", "1/3", "2/3", 0.2563]], "relaxed_in": "r²SCAN+rVV10", "starting_structure": "a calculated one from the Alexandria database"}, "ground_state": {"method": "r²SCAN+rVV10", "program": "dft", "energy_above_hull_meV_per_atom": 4, "magnetic_order": "none"}, "notes_on_the_results": {"notes": ["A separate calculation of its harmonic spectrum, by frozen waves, found no imaginary mode at its own wavevectors."]}, "run_times": {"this_property": ["r²SCAN+rVV10 relaxation in a fixed cell, 5 runs (4 atoms, 450 k-points): from 9 s (1 step) to 14 s (2 steps) on 4 vCPUs (AMD EPYC), summing to 55 s.", "r²SCAN+rVV10 finite-difference Γ-point phonons with their ground state, 4 runs (4 atoms): from 15 s (288 k-points) to 66 s (972 k-points) on 16 vCPUs (Intel Xeon), summing to 3.0 min.", "Together these used 51 vCPU-minutes."]}}